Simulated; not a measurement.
{"formula": "Ba2MoF8", "space_group": "C2/m", "property": "electronic permittivity and Born charges", "method": {"name": "HSE06 perturbation theory, with the ions held, on the structure from r²SCAN+U (U = 2.7 eV on Mo), in its magnetic order", "program": "dft", "known_error": "In our tests of HSE06 on 15 magnetic insulators, beside four in which it gave no value or didn't finish, the electronic permittivity was typically 6% from the measured one, and no crystal's mean error was much over 10%, except in two compounds of Eu, whose values were 20 and 51% too high, but no tested crystal had a moment on a 4d or 5d metal."}, "notes": ["The indices and the reflectance, at normal incidence, hold well below the gap and above the vibrations, and the polarisability is by Clausius and Mossotti's relation. A single permittivity is a mean over directions, and the single index and the reflectance follow from the mean electronic permittivity. The principal indices are listed lowest first, and the birefringence is their spread.", "Tensors have x along a and y in the plane of a and b, and a Born tensor is that of the atom at its site's listed position, with a row for each direction of the field. An element's sites are numbered in the structure's order.", "The remaining notes are on the crystal's structure and ground state.", "The gap in r²SCAN+U may be too narrow, but a U on Mo or W can also open a gap in a crystal that is really a metal.", "r²SCAN+U can choose the wrong magnetic order, or give one to a crystal that really has none."], "caution": "Some of these results are doubtful; see the notes after them.", "values": {"electronic_permittivity": 2.21, "refractive_index": 1.49, "principal_refractive_indices": [1.452, 1.496, 1.507], "birefringence": 0.055, "reflectance_below_the_gap": 0.038, "electronic_polarisability_Å3_per_formula_unit": 13.8, "electronic_permittivity_tensor": [[2.27, 0, 0.01], [0, 2.11, 0], [0.01, 0, 2.24]], "born_charges_e": [{"site": "Ba", "mean": 2.68, "tensor": [[2.87, 0, 0.08], [0, 2.36, 0], [0, 0, 2.8]]}, {"site": "Mo", "mean": 4.27, "tensor": [[4.61, 0, -0.13], [0, 3.72, 0], [0.06, 0, 4.49]]}, {"site": "F1", "mean": -1.16, "tensor": [[-1.9, 0, 0.72], [0, -0.46, 0], [0.74, 0, -1.11]]}, {"site": "F2", "mean": -1.28, "tensor": [[-1.44, 0, 0.12], [0, -0.75, 0], [0.16, 0, -1.65]]}, {"site": "F3", "mean": -1.19, "tensor": [[-0.92, -0.36, -0.43], [-0.37, -1.51, -0.51], [-0.47, -0.5, -1.14]]}]}, "structure": {"cell": {"a": 10.755, "b": 7.99, "c": 4.962, "beta": 109.28}, "sites": [["Ba", "4i", 0.3367, 0, 0.6404], ["Mo", "2a", 0, 0, 0], ["F", "4i", 0.1107, 0, 0.7652], ["F", "4i", 0.4107, 0, 0.1924], ["F", "8j", 0.1224, 0.168, 0.2492]], "relaxed_in": "r²SCAN+U (U = 2.7 eV on Mo)", "starting_structure": "a calculated one from the Alexandria database"}, "ground_state": {"method": "r²SCAN+U", "program": "dft", "energy_above_hull_meV_per_atom": 34, "magnetic_order": "ferromagnetic", "kind_of_order_is_decided_in_this_method": false}, "notes_on_the_results": {"notes": ["The structure's stability wasn't tested in HSE06. In r²SCAN+U a vibration at Γ is imaginary, at 1326i cm⁻¹.", "The remaining notes are on the crystal's structure and ground state.", "The magnetic order is undecided, since the lowest states are too close to rank with confidence.", "The gap depends on the order: in r²SCAN+U and on the same k-points, another state, with opposed spins and no net moment, has a gap that is 0.09 eV wider."]}, "run_times": {"this_property": ["HSE06 single point (11 atoms, 30 k-points, spin-polarised): 84 s on 16 vCPUs (AMD EPYC).", "HSE06 DFPT permittivity and Born charges with their ground state (11 atoms, 30 k-points, further k-points of its own for the field's response, spin-polarised): 2.5 min on 32 vCPUs (AMD EPYC).", "Together these used 1.7 vCPU-hours."]}}